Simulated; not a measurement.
{"formula": "MoSb2S", "space_group": "C2/m", "property": "Bader charges", "method": {"name": "r²SCAN, with Bader's analysis of the density", "program": "our DFT code", "known_error": "In our tests on over 100 crystals, our DFT code's and VASP's mean charges of an element differed by 0.01 e in the median, and by about 0.3 e at most, in perchlorates, where our DFT code's match a calculation with all the electrons."}, "notes": ["Sites are numbered by element in the order of the structure's list, and are given only where an element's atoms differ by 0.05 e or more.", "A Bader charge is not an oxidation state: in a salt it's usually smaller, and in an alloy it also counts how the atoms share the space.", "Our own script averages the atoms' charges, and gives any maximum of the density on a bond between two like atoms of a non-metal or metalloid to those atoms.", "Electrons between the atoms, as in an electride, count as an atom's unless the density has a maximum there.", "The values leave out spin–orbit coupling."], "structure": {"cell": {"a": 36.885, "b": 6.446, "c": 6.583, "beta": 94.29}, "sites": [["Mo", "4i", 0.122, 0, 0.3278], ["Mo", "4i", 0.3779, 0, 0.6715], ["Mo", "8j", 0.1279, 0.2505, 0.6671], ["Sb", "4i", 0.0109, 0, 0.7971], ["Sb", "4i", 0.0863, 0, 0.9222], ["Sb", "4i", 0.4137, 0, 0.078], ["Sb", "4i", 0.4893, 0, 0.2032], ["Sb", "8j", 0.1629, 0.2503, 0.0729], ["Sb", "8j", 0.2389, 0.2256, 0.203], ["S", "4i", 0.1714, 0, 0.5831], ["S", "4i", 0.3285, 0, 0.4174], ["S", "8j", 0.0784, 0.25, 0.4125]], "relaxed_in": "r²SCAN", "starting_structure": "a measured one from the Crystallography Open Database"}, "values": {"mean_charges_e": {"Mo": 0.88, "Sb": -0.05, "S": -0.78}, "charges_of_unlike_sites_e": {"Sb1": 0.09, "Sb2": -0.2, "Sb3": -0.2, "Sb4": 0.09, "Sb5": -0.19, "Sb6": 0.09}, "mean_basin_volumes_Å3": {"Mo": 14.3, "Sb": 30.0, "S": 23.3}}, "ground_state": {"method": "r²SCAN", "program": "our DFT code", "energy_above_hull_meV_per_atom": 0, "magnetic_order": "none"}, "run_times": {"this_property": ["Our DFT code, r²SCAN single point with Bader charges (32 atoms, 120 k-points): 64 s on 16 vCPUs (AMD EPYC)."]}}